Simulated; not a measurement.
{"formula": "CsCuHfTe3", "space_group": "P2_1/m", "property": "Bader charges", "method": {"name": "r²SCAN+rVV10, with Bader's analysis of the density", "program": "our DFT code", "known_error": "In our tests on over 100 crystals, our DFT code's and VASP's mean charges of an element differed by 0.01 e in the median, and by about 0.3 e at most, in perchlorates, where our DFT code's match a calculation with all the electrons."}, "notes": ["Sites are numbered by element in the order of the structure's list, and are given only where an element's atoms differ by 0.05 e or more.", "A Bader charge is not an oxidation state: in a salt it's usually smaller, and in an alloy it also counts how the atoms share the space.", "Our own script averages the atoms' charges, and gives any maximum of the density on a bond between two like atoms of a non-metal or metalloid to those atoms.", "The values leave out spin–orbit coupling.", "The remaining notes are on the crystal's structure and ground state.", "The ground state's two gaps alone don't show whether spin–orbit coupling has inverted the bands.", "r²SCAN+rVV10 puts Cu's and Ag's filled d levels too high, so such a compound's gap is typically 0.6 to 1.1 eV too narrow, and can close.", "With spin–orbit coupling a gap in r²SCAN+rVV10 is usually too narrow, unless the bands are inverted, so it needn't be nearer the real one than the gap without."], "structure": {"cell": {"a": 9.854, "b": 4.152, "c": 10.631, "beta": 115.29}, "sites": [["Cs", "2e", 0.2391, 0.25, 0.2631], ["Cu", "2e", 0.084, 0.25, 0.6014], ["Hf", "2e", 0.6943, 0.25, 0.1658], ["Te", "2e", 0.1151, 0.25, 0.858], ["Te", "2e", 0.5245, 0.25, 0.8583], ["Te", "2e", 0.7865, 0.25, 0.4531]], "relaxed_in": "r²SCAN+rVV10", "starting_structure": "a calculated one from the Alexandria database"}, "values": {"mean_charges_e": {"Cs": 0.77, "Cu": 0.18, "Hf": 1.85, "Te": -0.94}, "charges_of_unlike_sites_e": {"Te1": -0.97, "Te2": -1.06, "Te3": -0.78}, "mean_basin_volumes_Å3": {"Cs": 38.3, "Cu": 15.3, "Hf": 14.9, "Te": 41.5}}, "ground_state": {"method": "r²SCAN+rVV10", "program": "our DFT code", "energy_above_hull_meV_per_atom": 0, "magnetic_order": "none"}, "run_times": {"this_property": ["Our DFT code, r²SCAN+rVV10 single point with Bader charges (12 atoms, 100 k-points): 29 s on 16 vCPUs (Intel Xeon)."]}}